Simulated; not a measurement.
{"formula": "Na3VO4·3H2O", "space_group": "R3", "property": "spin–orbit splittings at the band edges", "method": {"name": "r²SCAN with spin–orbit coupling", "program": "dft", "known_error": "In our tests on 11 semiconductors with no atom heavier than tellurium, r²SCAN's split-off energies were typically 5% under the measured ones (in Carrier and Wei, arXiv:cond-mat/0403409), while its gaps are usually too narrow, and its spin splittings have had only one test against measurement (Sakano et al., arXiv:1205.3005)."}, "notes": ["The bands, and so the gap, were made self-consistent with spin–orbit coupling, with no atom moved.", "Coordinates of k are in the reciprocal axes of the conventional cell.", "The remaining notes are on the crystal's structure and ground state.", "In a chromate or an alkali metal's vanadate, the gap in r²SCAN can be too wide, as four were by 15 to 23% in our tests."], "values": {"r²SCAN_gap_without_the_coupling_eV": 4.43, "r²SCAN_gap_with_the_coupling_eV": 4.43, "valence_top_at": "zone-boundary point k = (0.5, 0.5, 0)", "conduction_bottom_at": "near k = (0, 1, 0.44)", "valence_spin_splitting_meV": 0, "valence_spin_splitting_coefficient_α_eV_Å": "under 0.05", "conduction_spin_splitting_meV": 5, "conduction_spin_splitting_coefficient_α_eV_Å": 0.1}, "structure": {"cell": {"a": 8.438, "c": 7.711}, "sites": [["Na", "9b", 0.0188, 0.2317, 0], ["V", "3a", 0, 0, 0.5888], ["O", "3a", 0, 0, 0.8089], ["O", "9b", 0.0831, 0.2171, 0.5048], ["O", "9b", 0.1243, 0.6891, 0.8624], ["H", "9b", 0.0145, 0.6748, 0.1863], ["H", "9b", 0.0371, 0.8336, 0.3049]], "relaxed_in": "r²SCAN", "starting_structure": "a calculated one from the Materials Project"}, "ground_state": {"method": "r²SCAN", "program": "dft", "energy_above_hull_meV_per_atom": 0, "magnetic_order": "none"}, "notes_on_the_results": {"notes": ["Without the coupling, the valence edge at the zone-boundary point k = (0.5, 0.5, 0) has three levels within 278 meV. With it, the second pair of levels there lies 155 meV lower than the first, and the third 278 meV lower. The closest fit to one threefold level has a split-off energy of 15 meV. That doesn't count as a value, since unrelated levels can fit so small an energy by chance.", "Without the coupling, the conduction edge isn't a threefold level that lies clear of the other bands, so it gets no split-off energy.", "Spins at the valence edge: the band's two branches lie within 1 meV of each other. Near the zone-boundary point k = (0.5, 0.5, 0) they have no splitting that is linear in k, or one with a coefficient under 0.05 eV Å.", "Spins at the conduction edge: the band's two branches lie 5.2 meV apart. The edge lies 0.051 Å⁻¹ from the zone-boundary point k = (0, 1, 0.5), where time reversal makes them meet, and 2.3 meV lower than the band there. Near that point they part by 2αk, with a linear coefficient α of 0.10 eV Å along [0 0 1] and next to nothing across it. The spins keep mostly to one axis, along [0 0 1]. Their component along it makes up 100% of their squared length, with each direction of k weighted by its splitting squared. By the same measure, Rashba's pattern makes up 0%."]}, "run_times": {"this_property": ["r²SCAN+SOC single point with band energies (17 atoms, 4×4×4 k-mesh, with a search for the band edges over many further k-points): 8 s on 16 vCPUs (AMD EPYC)."]}}